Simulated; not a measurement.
{"material": "NiAl(110) on VC(001) (rock salt structure)", "family": "metal films on conducting carbides and nitrides", "design": {"metal": "NiAl(110)", "substrate": "VC(001)"}, "interface": "NiAl(110) on VC(001) (rock salt structure)", "metal_structure": "caesium chloride", "model": "A clean film on a clean face, at 0 K. It is strained to a common cell with at least six of its atoms to a layer, and never to a smaller one or a multiple of that, even where the two lattices match, so it usually meets the face at many different sites. The work of adhesion is the work to part them, or twice the metal's surface energy if that is less. The contact angle follows from it by the Young–Dupré equation.", "method": "r²SCAN+rVV10 with PAW at 450 eV, in the DFT code. The learned potential PET-MAD searched for the face's reconstruction and the film's placing, and DFT relaxed the lowest that it found, with the ceramic's lower half held and the film's outer layers rigid. There is no dipole correction. Each material's crystal and surface energy, and an insulator's band edges, were calculated once beforehand, and aren't among this design's timed runs.", "check_against_measurements": {"summary": "The work of adhesion was compared with published wetting, mostly read at second hand (Samsonov 1980, Xiao 1996, Nicholas 1998, Frage 2002, and others). Nearly all is of liquid drops, whose works were divided by 0.78, the median ratio of the liquids' measured tensions to the calculated surface energies. Only six pairs on these crystals were scored, too few for a verdict. Changes between Ag, Cu, Co and Ni on TiN were 0.89 J/m² off, against 1.68 for predicting none. The one change of substrate was 2.7 J/m² off, against a single doubtful angle for Co on ZrN, so the least change is supported only for a change of metal. On TiN and TiC, Ag, Cu, Co and Sn came out 0.5 to 1.2 J/m² too high. Pairs that reacted in the laboratory or were disputed were left out, though some are allowed here, such as Co on TiC. The angle was not scored, and the height is unchecked. Those six are all on the rock salt structure. Two that were found later, Cu on Mo₂C and Ag on Ti₂SnC, were missed by 0.1 and 0.2 J/m². The second was calculated to wet fully, so its value is just twice silver's surface energy. The other structures are unchecked, as are films of Sb, Bi and compounds.", "properties": {"work of adhesion": {"bar": "missed, with an error in a change of 1.30 J/m² where at most 0.45 was allowed, on 4 independent changes where 8 were needed", "least_change_taken_as_resolved": "1.5 J/m²"}}}, "warnings": ["The film is perfectly ordered, and none of its elements is let gather at a face. Its contact angle is only formal."], "work_of_adhesion_J_per_m2": 2.14, "work_to_part_J_per_m2": 2.14, "work_to_part_before_sides_relax_J_per_m2": 2.83, "work_to_part_by_PET_MAD_J_per_m2": 1.51, "contact_angle_degrees": 86, "metal_surface_energy_J_per_m2": 2.0, "ceramic_surface_energy_mean_of_both_faces_J_per_m2": 1.71, "first_layer_above_highest_ceramic_atom_angstrom": 1.85, "first_layer_to_nearest_ceramic_atom": {"Al–C": {"least_angstrom": 2.08, "mean_angstrom": 2.28}, "Al–V": {"least_angstrom": 2.54, "mean_angstrom": 2.65}, "Ni–C": {"least_angstrom": 2.02, "mean_angstrom": 2.21}, "Ni–V": {"least_angstrom": 2.55, "mean_angstrom": 2.62}}, "in_the_top_angstrom_of_a_cell_of_the_bare_face": "1 C and 1 V", "area_angstrom2": 77.1, "film_principal_strains": [0.0241, -0.0689], "angle_as_laid_between_film_shortest_in_plane_bond_and_face_shortest_repeat_degrees": 5.2, "k_mesh": [4, 2, 1], "crystals": ["NiAl is indexed in Pm-3m, with a = 2.857 Å, as DFT relaxed it. It started from the Crystallography Open Database's entry 9008802, which PET-MAD relaxed first."], "structure_relaxed_by_PET_MAD": {"cell_angstrom": [[2.926, 5.852, 0.0], [-11.705, 2.926, 0.0], [0.0, 0.0, 25.511]], "elements": ["C", "C", "C", "C", "C", "C", "C", "C", "C", "V", "V", "V", "V", "V", "V", "V", "V", "V", "C", "C", "C", "C", "C", "C", "C", "C", "C", "V", "V", "V", "V", "V", "V", "V", "V", "V", "C", "C", "C", "C", "C", "C", "C", "C", "C", "V", "V", "V", "V", "V", "V", "V", "V", "V", "C", "C", "C", "C", "C", "C", "C", "C", "C", "V", "V", "V", "V", "V", "V", "V", "V", "V", "Al", "Al", "Al", "Al", "Al", "Al", "Al", "Ni", "Ni", "Ni", "Ni", "Ni", "Ni", "Ni", "Al", "Al", "Al", "Al", "Al", "Al", "Al", "Ni", "Ni", "Ni", "Ni", "Ni", "Ni", "Ni", "Al", "Al", "Al", "Al", "Al", "Al", "Al", "Ni", "Ni", "Ni", "Ni", "Ni", "Ni", "Ni", "Al", "Al", "Al", "Al", "Al", "Al", "Al", "Ni", "Ni", "Ni", "Ni", "Ni", "Ni", "Ni"], "positions_angstrom": [[-7.316, 4.389, 5.5], [-7.316, 7.315, 5.5], [-4.39, 4.389, 5.5], [-4.39, 7.315, 5.5], [-1.464, 4.389, 5.5], [-4.39, 1.463, 5.5], [-10.242, 4.389, 5.5], [1.462, 4.389, 5.5], [-1.464, 1.463, 5.5], [-8.779, 2.926, 5.676], [-8.779, 5.852, 5.676], [-5.853, 2.926, 5.676], [-5.853, 5.852, 5.676], [-2.927, 2.926, 5.676], [-2.927, 5.852, 5.676], [2.926, 5.852, 5.676], [-0.0, 2.926, 5.676], [-0.0, 5.852, 5.676], [-8.779, 2.926, 7.616], [-8.779, 5.852, 7.616], [-5.852, 2.926, 7.616], [-5.852, 5.852, 7.616], [-2.926, 2.926, 7.616], [-2.926, 5.852, 7.616], [0.0, 0.0, 7.616], [-0.0, 2.926, 7.616], [-0.0, 5.852, 7.616], [-7.316, 4.389, 7.616], [-7.316, 7.316, 7.616], [-4.389, 4.389, 7.616], [-4.389, 7.316, 7.616], [-1.463, 4.389, 7.616], [-4.389, 1.463, 7.616], [-10.242, 4.389, 7.616], [1.463, 4.389, 7.616], [-1.463, 1.463, 7.616], [-7.303, 4.387, 9.684], [-7.316, 7.312, 9.719], [-4.383, 4.395, 9.675], [-4.391, 7.331, 9.661], [-1.469, 4.389, 9.654], [-4.383, 1.461, 9.651], [-10.255, 4.386, 9.681], [1.465, 4.37, 9.664], [-1.468, 1.452, 9.674], [-8.782, 2.953, 9.686], [-8.781, 5.827, 9.683], [-5.844, 2.928, 9.646], [-5.842, 5.859, 9.691], [-2.925, 2.929, 9.641], [-2.934, 5.878, 9.651], [-0.008, -0.004, 9.693], [-0.013, 2.923, 9.647], [0.004, 5.828, 9.651], [-8.784, 2.953, 12.011], [-8.775, 5.822, 12.001], [-5.789, 2.926, 12.015], [-5.811, 5.88, 11.827], [-2.924, 2.925, 11.719], [-2.907, 5.869, 11.922], [2.883, 5.827, 11.843], [-0.063, 2.927, 12.027], [-0.021, 5.842, 11.883], [-7.259, 4.347, 11.639], [-7.319, 7.311, 11.692], [-4.33, 4.429, 11.636], [-4.39, 7.336, 11.603], [-1.491, 4.399, 11.593], [-4.355, 1.46, 11.584], [-10.289, 4.429, 11.637], [1.461, 4.372, 11.605], [-1.527, 1.421, 11.632], [-11.708, 11.672, 13.759], [-7.023, 9.513, 14.025], [-9.096, 12.931, 13.898], [-2.619, 7.478, 13.876], [-4.663, 10.899, 14.055], [-9.513, 8.388, 13.867], [-5.105, 6.176, 13.852], [-11.948, 9.361, 13.815], [-7.308, 7.282, 14.304], [-9.106, 10.677, 13.836], [-2.675, 5.194, 13.846], [-4.903, 8.531, 13.863], [-6.785, 11.892, 13.845], [-2.569, 9.736, 13.857], [-10.637, 10.027, 15.863], [-5.991, 7.902, 16.04], [-8.142, 11.28, 15.964], [-13.162, 8.745, 15.928], [-3.557, 9.137, 15.969], [-8.631, 6.661, 16.039], [-1.06, 10.389, 15.874], [-1.227, 8.1, 15.85], [-8.384, 8.98, 15.968], [-10.475, 12.313, 15.856], [-3.743, 6.826, 15.897], [-5.853, 10.206, 16.007], [-10.874, 7.738, 15.903], [-3.304, 11.441, 15.975], [-11.701, 11.671, 17.99], [-7.103, 9.581, 17.99], [-9.193, 12.925, 17.99], [-2.505, 7.491, 17.99], [-4.595, 10.835, 17.99], [-9.611, 8.327, 17.99], [-5.013, 6.237, 17.99], [-11.91, 9.372, 17.99], [-7.312, 7.282, 17.99], [-9.402, 10.626, 17.99], [-2.714, 5.192, 17.99], [-4.804, 8.536, 17.99], [-6.894, 11.88, 17.99], [-2.296, 9.79, 17.99], [-10.656, 9.999, 20.011], [-6.058, 7.909, 20.011], [-8.148, 11.253, 20.011], [-13.164, 8.745, 20.011], [-3.55, 9.163, 20.011], [-8.566, 6.655, 20.011], [-1.042, 10.417, 20.011], [-1.251, 8.118, 20.011], [-8.357, 8.954, 20.011], [-10.447, 12.298, 20.011], [-3.759, 6.864, 20.011], [-5.849, 10.208, 20.011], [-10.865, 7.7, 20.011], [-3.341, 11.462, 20.011]]}, "structure_relaxed_by_DFT": {"cell_angstrom": [[2.926, 5.852, 0.0], [-11.705, 2.926, 0.0], [0.0, 0.0, 25.511]], "elements": ["C", "C", "C", "C", "C", "C", "C", "C", "C", "V", "V", "V", "V", "V", "V", "V", "V", "V", "C", "C", "C", "C", "C", "C", "C", "C", "C", "V", "V", "V", "V", "V", "V", "V", "V", "V", "C", "C", "C", "C", "C", "C", "C", "C", "C", "V", "V", "V", "V", "V", "V", "V", "V", "V", "C", "C", "C", "C", "C", "C", "C", "C", "C", "V", "V", "V", "V", "V", "V", "V", "V", "V", "Al", "Al", "Al", "Al", "Al", "Al", "Al", "Ni", "Ni", "Ni", "Ni", "Ni", "Ni", "Ni", "Al", "Al", "Al", "Al", "Al", "Al", "Al", "Ni", "Ni", "Ni", "Ni", "Ni", "Ni", "Ni", "Al", "Al", "Al", "Al", "Al", "Al", "Al", "Ni", "Ni", "Ni", "Ni", "Ni", "Ni", "Ni", "Al", "Al", "Al", "Al", "Al", "Al", "Al", "Ni", "Ni", "Ni", "Ni", "Ni", "Ni", "Ni"], "positions_angstrom": [[-7.316, 4.389, 5.5], [-7.316, 7.315, 5.5], [-4.39, 4.389, 5.5], [-4.39, 7.315, 5.5], [-1.464, 4.389, 5.5], [-4.39, 1.463, 5.5], [-10.242, 4.389, 5.5], [1.462, 4.389, 5.5], [-1.464, 1.463, 5.5], [-8.779, 2.926, 5.676], [-8.779, 5.852, 5.676], [-5.853, 2.926, 5.676], [-5.853, 5.852, 5.676], [-2.927, 2.926, 5.676], [-2.927, 5.852, 5.676], [2.926, 5.852, 5.676], [-0.0, 2.926, 5.676], [-0.0, 5.852, 5.676], [-8.779, 2.926, 7.616], [-8.779, 5.852, 7.616], [-5.852, 2.926, 7.616], [-5.852, 5.852, 7.616], [-2.926, 2.926, 7.616], [-2.926, 5.852, 7.616], [0.0, 0.0, 7.616], [0.0, 2.926, 7.616], [0.0, 5.852, 7.616], [-7.316, 4.389, 7.616], [-7.316, 7.316, 7.616], [-4.389, 4.389, 7.616], [-4.389, 7.316, 7.616], [-1.463, 4.389, 7.616], [-4.389, 1.463, 7.616], [-10.242, 4.389, 7.616], [1.463, 4.389, 7.616], [-1.463, 1.463, 7.616], [-7.312, 4.384, 9.696], [-7.317, 7.314, 9.726], [-4.384, 4.396, 9.686], [-4.395, 7.33, 9.68], [-1.463, 4.39, 9.671], [-4.39, 1.463, 9.665], [-10.246, 4.392, 9.697], [1.468, 4.374, 9.683], [-1.469, 1.456, 9.684], [-8.782, 2.945, 9.639], [-8.78, 5.832, 9.639], [-5.856, 2.924, 9.614], [-5.843, 5.856, 9.664], [-2.924, 2.933, 9.636], [-2.927, 5.883, 9.617], [-0.005, -0.006, 9.662], [0.004, 2.924, 9.614], [-0.004, 5.816, 9.619], [-8.783, 2.954, 12.035], [-8.772, 5.816, 12.032], [-5.808, 2.928, 12.061], [-5.812, 5.879, 11.817], [-2.926, 2.924, 11.715], [-2.91, 5.849, 11.904], [2.884, 5.824, 11.831], [-0.042, 2.921, 12.076], [-0.015, 5.858, 11.862], [-7.247, 4.348, 11.639], [-7.316, 7.312, 11.671], [-4.322, 4.415, 11.623], [-4.371, 7.31, 11.618], [-1.476, 4.39, 11.602], [-4.376, 1.468, 11.589], [-10.308, 4.424, 11.64], [1.443, 4.392, 11.622], [-1.532, 1.435, 11.616], [-11.706, 11.668, 13.798], [-7.015, 9.504, 14.029], [-9.124, 12.93, 13.964], [-2.59, 7.482, 13.943], [-4.686, 10.917, 14.045], [-9.511, 8.368, 13.913], [-5.118, 6.203, 13.9], [-11.926, 9.356, 13.786], [-7.313, 7.284, 14.314], [-9.128, 10.662, 13.834], [-2.71, 5.198, 13.823], [-4.859, 8.553, 13.861], [-6.843, 11.878, 13.85], [-2.56, 9.757, 13.844], [-10.636, 10.021, 15.875], [-5.981, 7.907, 16.048], [-8.151, 11.277, 15.978], [-13.165, 8.747, 15.934], [-3.552, 9.142, 15.98], [-8.647, 6.659, 16.048], [-1.071, 10.399, 15.888], [-1.222, 8.116, 15.91], [-8.367, 8.971, 16.004], [-10.492, 12.304, 15.918], [-3.728, 6.821, 15.946], [-5.853, 10.207, 16.016], [-10.896, 7.745, 15.955], [-3.335, 11.452, 16.006], [-11.704, 11.672, 18.017], [-7.106, 9.582, 18.017], [-9.196, 12.926, 18.017], [-2.507, 7.492, 18.017], [-4.597, 10.836, 18.017], [-9.614, 8.328, 18.017], [-5.015, 6.238, 18.017], [-11.913, 9.373, 18.017], [-7.315, 7.283, 18.017], [-9.405, 10.627, 18.017], [-2.716, 5.192, 18.017], [-4.806, 8.537, 18.017], [-6.897, 11.881, 18.017], [-2.298, 9.791, 18.017], [-10.659, 10.0, 20.037], [-6.06, 7.91, 20.037], [-8.151, 11.254, 20.037], [-13.167, 8.746, 20.037], [-3.552, 9.164, 20.037], [-8.569, 6.656, 20.037], [-1.044, 10.418, 20.037], [-1.253, 8.119, 20.037], [-8.36, 8.955, 20.037], [-10.45, 12.299, 20.037], [-3.761, 6.865, 20.037], [-5.852, 10.209, 20.037], [-10.868, 7.701, 20.037], [-3.343, 11.463, 20.037]]}, "notes_on_the_results": {"warnings": ["The ceramic's highest atom, from which the height is taken, is one C that stands 0.27 Å higher than the top of the bare face. It needn't have risen alone."]}, "run_times": ["search of a film's placings with PET-MAD (128 atoms): 113 s on 16 vCPUs (AMD EPYC).", "r²SCAN+rVV10 relaxation of a slab, 5 runs (56 to 128 atoms): 35 to 232 s each on 16 vCPUs (AMD EPYC, Intel Xeon)."]}